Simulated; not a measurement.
{"formula": "BaAuIn2Sn", "space_group": "I4mm", "property": "Mössbauer parameters", "of": {"nucleus": "197Au"}, "method": {"name": "r²SCAN", "program": "dft", "known_error": "Those of linear gold(I) were 11 to 38% too small, and those of square-planar gold(III) up to 1.9 mm/s off, most of all where the measured one is near zero."}, "notes": ["Spin–orbit coupling is left out, which can move the gradients at and beside Au, In and Sn. In our tests it moved some heavy elements' by next to nothing, and Bi's in Bi₂Se₃ by over half.", "The line was fitted to shifts from −1.47 to +2.45 mm/s, so one outside that range may be further off."], "structure": {"cell": {"a": 4.826, "c": 12.072}, "sites": [["Ba", "2a", 0, 0, 0], ["Au", "2a", 0, 0, 0.3765], ["In", "4b", 0, 0.5, 0.2582], ["Sn", "2a", 0, 0, 0.6039]], "relaxed_in": "r²SCAN", "starting_structure": "a calculated one from the Open Quantum Materials Database"}, "values": {"sites": {"Au": {"isomer_shift_mm_per_s": null, "quadrupole_splitting_mm_per_s": -0.67, "Vzz_1e21_V_per_m2": -6.33, "asymmetry": 0, "Vzz_axis": "along c (towards a neighbouring Sn)"}}}, "ground_state": {"method": "r²SCAN", "program": "dft", "energy_above_hull_meV_per_atom": 0, "magnetic_order": "none"}, "notes_on_the_results": {"notes": ["The parameters are for atoms at rest. Velocities are for the γ ray of 77.3 keV. The splitting has the sign of eQVzz, for the ground level's tabulated quadrupole moment Q of +547 mb (Stone, IAEA, INDC(NDS)-0833, 2021).", "At Au the isomer shift comes out as +3.12 mm/s.", "By Löwdin's projections in the DFT code, Au's d orbitals hold 9.63 electrons, and dxy + dx²−y² − (dxz + dyz)/2 − dz² is 0.00, with z along the axis of Vzz. These counts move charge from anions to cations, so they compare only between sites with like neighbours, and to about 0.03 electron. A positive imbalance makes Vzz more positive, but uneven p orbitals, which aren't counted, often outweigh it.", "The isomer shift is against a source in Pt, from the density at the nucleus by a straight line that is fitted to the measured shifts of 12 sites. It misses those by nearly a fifth of their range, so the shift isn't given as a value."]}, "run_times": {"this_property": ["r²SCAN single point with electric field gradients (5 atoms, 3,087 k-points): 72 s on 4 vCPUs (Intel Xeon).", "r²SCAN single point with electric field gradients on a coarser k-mesh as a check (5 atoms, 1,600 k-points): 35 s on 4 vCPUs (Intel Xeon).", "r²SCAN single point (5 atoms, 600 k-points): 22 s on 4 vCPUs (AMD EPYC).", "Together these used 8.6 vCPU-minutes."]}}